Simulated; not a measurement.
{"series": "On α-AlF₃(01-12) with one added AlF₃ unit, a compound of Al hands one Cl to one Al atom, and leaves with one of the surface's halogen atoms", "what_changes": "the ligands that stay", "about": "These values are gathered from the members' own records, and the series may have further members that aren't given here. A pair of members is compared in the methods that have both. The methods disagree on it if two put it in opposite orders, each by more than any stated margin, and it's otherwise too close to tell if one is within that margin. Signs are counted likewise. A percentage is null where the mean size is within the margin. Agreement between methods doesn't show that they're right.", "quantities": [{"quantity": "the largest rise on the whole way from the reactants to the products, any desorption included, in eV", "methods_and_checks": ["A model of a step in thermal atomic layer etching. Materials and reagents are varied systematically, so this pair needn't be a known or workable etch. A star marks what is bound to the surface. Each gas is the one written molecule, though some would condense or form dimers, as those of Al and Ga do strongly. Plane-wave PAW DFT on slabs in the DFT code, with no zero-point terms. A learned potential proposed the structures, r²SCAN+rVV10 converged them, and any other method is a single point on those. This sort missed our check against the temperatures at which chlorosilanes begin to exchange Cl for F on fluoride powders, which tests only an order. Over 14 cases, the path's highest point over the free reagent in r²SCAN+rVV10 put 16 of 22 like pairs (73%) in the measured order, where the mark was 75% and chance gives 50%. No other reagent or sort of surface was tested. Si(CH₃)₄, which doesn't react, lay above SiCl₄ on 5 of the 5 fluorides that have both values, where the mark was 5 of 6. No single step's measured barrier was found. RPBE has no dispersion term, so can put a state that dispersion binds, as it does a large adsorbed molecule, far too high. The methods' agreement is therefore also counted without it. A search with twice the effort and another seed led DFT to a highest saddle or a product over 0.1 eV lower in 8 of 28 repeated cases (by up to 1.19 eV), and to another sort of outcome in 3. On bare oxides alone, it found a lower one in 4 of 7. "], "members": [{"member": "AlCl(CH₃)₂", "note": "F* + AlCl(CH₃)₂ → Cl* + AlF(CH₃)₂. Al goes to a terminal F of the same Al atom. The Al–F bond is already made at the path's start, and its forming may have a barrier. In r²SCAN+rVV10 this path's own products lie 0.5 eV above the saddle. No path was converged up to one of its minima, so a higher saddle may lie there. In r²SCAN+rVV10 it is the leaving molecule's desorption (with any later settling of the surface), after the exchange, from the most strongly bound state that was found, into which no path was calculated. Along the path alone it's 2.41 eV. Its own record lists a doubt.", "r²SCAN+rVV10": 2.95, "HSE06-D3(BJ)": 2.79, "rev-vdW-DF2": 2.55, "RPBE": 1.65, "ωB97M-V": 2.86}, {"member": "AlCl₂(CH₃)", "note": "F* + AlCl₂(CH₃) → Cl* + AlFCl(CH₃). Al goes to a terminal F of the same Al atom. The Al–F bond is already made at the path's start, and its forming may have a barrier. In r²SCAN+rVV10 this path's own products lie 0.6 eV above the saddle. No path was converged up to one of its minima, so a higher saddle may lie there. In r²SCAN+rVV10 another proposed path, which wasn't followed, has a saddle 0.5 eV lower. Its own record lists a doubt. It counts from the gas bound at another site.", "r²SCAN+rVV10": 2.89, "HSE06-D3(BJ)": 2.72, "rev-vdW-DF2": 2.38, "RPBE": 1.12, "ωB97M-V": 2.78}, {"member": "AlCl₃", "note": "F* + AlCl₃ → Cl* + AlFCl₂. Al goes to a terminal F of the same Al atom. The Al–F bond is already made at the path's start, and its forming may have a barrier. In r²SCAN+rVV10 this path's own products lie 0.6 eV above the saddle. No path was converged up to one of its minima, so a higher saddle may lie there. In r²SCAN+rVV10 another proposed path, which wasn't followed, has a saddle 0.5 eV lower. Its own record lists a doubt. It counts from the gas bound at another site.", "r²SCAN+rVV10": 2.88, "HSE06-D3(BJ)": 2.73, "rev-vdW-DF2": 2.36, "RPBE": 1.22, "ωB97M-V": 2.77}], "agreement": {"margin": 0.03, "all methods but RPBE": {"on_each_member's_sign": {"agree": 3, "disagree": 0}, "on_each_pair's_order": {"agree": 2, "disagree": 0, "too_close_to_tell": 1}}, "all methods": {"on_each_member's_sign": {"agree": 3, "disagree": 0}, "on_each_pair's_order": {"agree": 2, "disagree": 0, "too_close_to_tell": 1}}, "HSE06-D3(BJ) against r²SCAN+rVV10": {"on_each_member's_sign": {"agree": 3, "disagree": 0}, "on_each_pair's_order": {"agree": 2, "disagree": 0, "too_close_to_tell": 1}, "mean_difference": -0.16, "mean_absolute_difference_as_percent_of_the_mean_size": 5.5, "mean_absolute_difference_in_changes_between_members_as_percent_of_their_mean_size": 28.6}, "rev-vdW-DF2 against r²SCAN+rVV10": {"on_each_member's_sign": {"agree": 3, "disagree": 0}, "on_each_pair's_order": {"agree": 2, "disagree": 0, "too_close_to_tell": 1}, "mean_difference": -0.477, "mean_absolute_difference_as_percent_of_the_mean_size": 16.4, "mean_absolute_difference_in_changes_between_members_as_percent_of_their_mean_size": 171.4}, "ωB97M-V against r²SCAN+rVV10": {"on_each_member's_sign": {"agree": 3, "disagree": 0}, "on_each_pair's_order": {"agree": 2, "disagree": 0, "too_close_to_tell": 1}, "mean_difference": -0.103, "mean_absolute_difference_as_percent_of_the_mean_size": 3.6, "mean_absolute_difference_in_changes_between_members_as_percent_of_their_mean_size": 28.6}, "RPBE against r²SCAN+rVV10": {"on_each_member's_sign": {"agree": 3, "disagree": 0}, "on_each_pair's_order": {"agree": 2, "disagree": 0, "too_close_to_tell": 1}, "mean_difference": -1.58, "mean_absolute_difference_as_percent_of_the_mean_size": 54.2, "mean_absolute_difference_in_changes_between_members_as_percent_of_their_mean_size": 671.4}}}, {"quantity": "the saddle's energy from the gas, in eV", "methods_and_checks": ["A model of a step in thermal atomic layer etching. Materials and reagents are varied systematically, so this pair needn't be a known or workable etch. A star marks what is bound to the surface. Each gas is the one written molecule, though some would condense or form dimers, as those of Al and Ga do strongly. Plane-wave PAW DFT on slabs in the DFT code, with no zero-point terms. A learned potential proposed the structures, r²SCAN+rVV10 converged them, and any other method is a single point on those. This sort missed our check against the temperatures at which chlorosilanes begin to exchange Cl for F on fluoride powders, which tests only an order. Over 14 cases, the path's highest point over the free reagent in r²SCAN+rVV10 put 16 of 22 like pairs (73%) in the measured order, where the mark was 75% and chance gives 50%. No other reagent or sort of surface was tested. Si(CH₃)₄, which doesn't react, lay above SiCl₄ on 5 of the 5 fluorides that have both values, where the mark was 5 of 6. No single step's measured barrier was found. RPBE has no dispersion term, so can put a state that dispersion binds, as it does a large adsorbed molecule, far too high. The methods' agreement is therefore also counted without it. A search with twice the effort and another seed led DFT to a highest saddle or a product over 0.1 eV lower in 8 of 28 repeated cases (by up to 1.19 eV), and to another sort of outcome in 3. On bare oxides alone, it found a lower one in 4 of 7. "], "members": [{"member": "AlCl(CH₃)₂", "note": "F* + AlCl(CH₃)₂ → Cl* + AlF(CH₃)₂. Al goes to a terminal F of the same Al atom. The Al–F bond is already made at the path's start, and its forming may have a barrier. In r²SCAN+rVV10 this path's own products lie 0.5 eV above the saddle. No path was converged up to one of its minima, so a higher saddle may lie there. Its own record lists a doubt.", "r²SCAN+rVV10": -0.43, "HSE06-D3(BJ)": -0.4, "rev-vdW-DF2": -0.3, "RPBE": 0.09, "ωB97M-V": -0.41}, {"member": "AlCl₂(CH₃)", "note": "F* + AlCl₂(CH₃) → Cl* + AlFCl(CH₃). Al goes to a terminal F of the same Al atom. The Al–F bond is already made at the path's start, and its forming may have a barrier. In r²SCAN+rVV10 this path's own products lie 0.6 eV above the saddle. No path was converged up to one of its minima, so a higher saddle may lie there. In r²SCAN+rVV10 another proposed path, which wasn't followed, has a saddle 0.5 eV lower. Its own record lists a doubt.", "r²SCAN+rVV10": -0.51, "HSE06-D3(BJ)": -0.49, "rev-vdW-DF2": -0.36, "RPBE": 0.1, "ωB97M-V": -0.5}, {"member": "AlCl₃", "note": "F* + AlCl₃ → Cl* + AlFCl₂. Al goes to a terminal F of the same Al atom. The Al–F bond is already made at the path's start, and its forming may have a barrier. In r²SCAN+rVV10 this path's own products lie 0.6 eV above the saddle. No path was converged up to one of its minima, so a higher saddle may lie there. In r²SCAN+rVV10 another proposed path, which wasn't followed, has a saddle 0.5 eV lower. Its own record lists a doubt.", "r²SCAN+rVV10": -0.56, "HSE06-D3(BJ)": -0.53, "rev-vdW-DF2": -0.4, "RPBE": 0.24, "ωB97M-V": -0.53}], "agreement": {"margin": 0.03, "all methods but RPBE": {"on_each_member's_sign": {"agree": 3, "disagree": 0}, "on_each_pair's_order": {"agree": 2, "disagree": 0, "too_close_to_tell": 1}}, "all methods": {"on_each_member's_sign": {"agree": 0, "disagree": 3}, "on_each_pair's_order": {"agree": 0, "disagree": 2, "too_close_to_tell": 1}}, "HSE06-D3(BJ) against r²SCAN+rVV10": {"on_each_member's_sign": {"agree": 3, "disagree": 0}, "on_each_pair's_order": {"agree": 3, "disagree": 0}, "mean_difference": 0.0267, "mean_absolute_difference_as_percent_of_the_mean_size": 5.3, "mean_absolute_difference_in_changes_between_members_as_percent_of_their_mean_size": 7.7}, "rev-vdW-DF2 against r²SCAN+rVV10": {"on_each_member's_sign": {"agree": 3, "disagree": 0}, "on_each_pair's_order": {"agree": 3, "disagree": 0}, "mean_difference": 0.147, "mean_absolute_difference_as_percent_of_the_mean_size": 29.3, "mean_absolute_difference_in_changes_between_members_as_percent_of_their_mean_size": 23.1}, "ωB97M-V against r²SCAN+rVV10": {"on_each_member's_sign": {"agree": 3, "disagree": 0}, "on_each_pair's_order": {"agree": 2, "disagree": 0, "too_close_to_tell": 1}, "mean_difference": 0.02, "mean_absolute_difference_as_percent_of_the_mean_size": 4.0, "mean_absolute_difference_in_changes_between_members_as_percent_of_their_mean_size": 15.4}, "RPBE against r²SCAN+rVV10": {"on_each_member's_sign": {"agree": 0, "disagree": 3}, "on_each_pair's_order": {"agree": 0, "disagree": 2, "too_close_to_tell": 1}, "mean_difference": 0.643, "mean_absolute_difference_as_percent_of_the_mean_size": 128.7, "mean_absolute_difference_in_changes_between_members_as_percent_of_their_mean_size": 215.4}}}, {"quantity": "the adsorption energy, in eV", "methods_and_checks": ["A model of a step in thermal atomic layer etching. Materials and reagents are varied systematically, so this pair needn't be a known or workable etch. A star marks what is bound to the surface. Each gas is the one written molecule, though some would condense or form dimers, as those of Al and Ga do strongly. Plane-wave PAW DFT on slabs in the DFT code, with no zero-point terms. A learned potential proposed the structures, r²SCAN+rVV10 converged them, and any other method is a single point on those. This sort missed our check against the temperatures at which chlorosilanes begin to exchange Cl for F on fluoride powders, which tests only an order. Over 14 cases, the path's highest point over the free reagent in r²SCAN+rVV10 put 16 of 22 like pairs (73%) in the measured order, where the mark was 75% and chance gives 50%. No other reagent or sort of surface was tested. Si(CH₃)₄, which doesn't react, lay above SiCl₄ on 5 of the 5 fluorides that have both values, where the mark was 5 of 6. No single step's measured barrier was found. RPBE has no dispersion term, so can put a state that dispersion binds, as it does a large adsorbed molecule, far too high. The methods' agreement is therefore also counted without it. A search with twice the effort and another seed led DFT to a highest saddle or a product over 0.1 eV lower in 8 of 28 repeated cases (by up to 1.19 eV), and to another sort of outcome in 3. On bare oxides alone, it found a lower one in 4 of 7. "], "members": [{"member": "AlCl(CH₃)₂", "note": "F* + AlCl(CH₃)₂ → Cl* + AlF(CH₃)₂. The gas is bound as an adduct, by its Al to the surface's F. Its own record lists a doubt.", "r²SCAN+rVV10": -2.31, "HSE06-D3(BJ)": -2.21, "rev-vdW-DF2": -1.96, "RPBE": -0.96, "ωB97M-V": -2.25}, {"member": "AlCl₂(CH₃)", "note": "F* + AlCl₂(CH₃) → Cl* + AlFCl(CH₃). The gas is bound as an adduct, by its Al to the surface's F. Its own record lists a doubt.", "r²SCAN+rVV10": -2.81, "HSE06-D3(BJ)": -2.66, "rev-vdW-DF2": -2.32, "RPBE": -1.02, "ωB97M-V": -2.73}, {"member": "AlCl₃", "note": "F* + AlCl₃ → Cl* + AlFCl₂. The gas is bound as an adduct, by its Al to the surface's F. Its own record lists a doubt.", "r²SCAN+rVV10": -2.79, "HSE06-D3(BJ)": -2.66, "rev-vdW-DF2": -2.29, "RPBE": -0.99, "ωB97M-V": -2.71}], "agreement": {"margin": 0.03, "all methods but RPBE": {"on_each_member's_sign": {"agree": 3, "disagree": 0}, "on_each_pair's_order": {"agree": 2, "disagree": 0, "too_close_to_tell": 1}}, "all methods": {"on_each_member's_sign": {"agree": 3, "disagree": 0}, "on_each_pair's_order": {"agree": 1, "disagree": 0, "too_close_to_tell": 2}}, "HSE06-D3(BJ) against r²SCAN+rVV10": {"on_each_member's_sign": {"agree": 3, "disagree": 0}, "on_each_pair's_order": {"agree": 2, "disagree": 0, "too_close_to_tell": 1}, "mean_difference": 0.127, "mean_absolute_difference_as_percent_of_the_mean_size": 4.8, "mean_absolute_difference_in_changes_between_members_as_percent_of_their_mean_size": 10.0}, "rev-vdW-DF2 against r²SCAN+rVV10": {"on_each_member's_sign": {"agree": 3, "disagree": 0}, "on_each_pair's_order": {"agree": 2, "disagree": 0, "too_close_to_tell": 1}, "mean_difference": 0.447, "mean_absolute_difference_as_percent_of_the_mean_size": 16.9, "mean_absolute_difference_in_changes_between_members_as_percent_of_their_mean_size": 30.0}, "ωB97M-V against r²SCAN+rVV10": {"on_each_member's_sign": {"agree": 3, "disagree": 0}, "on_each_pair's_order": {"agree": 2, "disagree": 0, "too_close_to_tell": 1}, "mean_difference": 0.0733, "mean_absolute_difference_as_percent_of_the_mean_size": 2.8, "mean_absolute_difference_in_changes_between_members_as_percent_of_their_mean_size": 4.0}, "RPBE against r²SCAN+rVV10": {"on_each_member's_sign": {"agree": 3, "disagree": 0}, "on_each_pair's_order": {"agree": 1, "disagree": 0, "too_close_to_tell": 2}, "mean_difference": 1.65, "mean_absolute_difference_as_percent_of_the_mean_size": 62.5, "mean_absolute_difference_in_changes_between_members_as_percent_of_their_mean_size": 90.0}}}, {"quantity": "the reaction energy, in eV", "methods_and_checks": ["A model of a step in thermal atomic layer etching. Materials and reagents are varied systematically, so this pair needn't be a known or workable etch. A star marks what is bound to the surface. Each gas is the one written molecule, though some would condense or form dimers, as those of Al and Ga do strongly. Plane-wave PAW DFT on slabs in the DFT code, with no zero-point terms. A learned potential proposed the structures, r²SCAN+rVV10 converged them, and any other method is a single point on those. This sort missed our check against the temperatures at which chlorosilanes begin to exchange Cl for F on fluoride powders, which tests only an order. Over 14 cases, the path's highest point over the free reagent in r²SCAN+rVV10 put 16 of 22 like pairs (73%) in the measured order, where the mark was 75% and chance gives 50%. No other reagent or sort of surface was tested. Si(CH₃)₄, which doesn't react, lay above SiCl₄ on 5 of the 5 fluorides that have both values, where the mark was 5 of 6. No single step's measured barrier was found. RPBE has no dispersion term, so can put a state that dispersion binds, as it does a large adsorbed molecule, far too high. The methods' agreement is therefore also counted without it. A search with twice the effort and another seed led DFT to a highest saddle or a product over 0.1 eV lower in 8 of 28 repeated cases (by up to 1.19 eV), and to another sort of outcome in 3. On bare oxides alone, it found a lower one in 4 of 7. "], "members": [{"member": "AlCl(CH₃)₂", "note": "F* + AlCl(CH₃)₂ → Cl* + AlF(CH₃)₂. Its own record lists a doubt.", "r²SCAN+rVV10": 0.1, "HSE06-D3(BJ)": 0.08, "rev-vdW-DF2": 0.07, "RPBE": 0.09, "ωB97M-V": 0.07}, {"member": "AlCl₂(CH₃)", "note": "F* + AlCl₂(CH₃) → Cl* + AlFCl(CH₃). Its own record lists a doubt.", "r²SCAN+rVV10": 0.07, "HSE06-D3(BJ)": 0.06, "rev-vdW-DF2": 0.06, "RPBE": 0.07, "ωB97M-V": 0.05}, {"member": "AlCl₃", "note": "F* + AlCl₃ → Cl* + AlFCl₂. Its own record lists a doubt.", "r²SCAN+rVV10": 0.08, "HSE06-D3(BJ)": 0.07, "rev-vdW-DF2": 0.07, "RPBE": 0.09, "ωB97M-V": 0.06}], "agreement": {"margin": 0.03, "all methods but RPBE": {"on_each_member's_sign": {"agree": 3, "disagree": 0}, "on_each_pair's_order": {"agree": 0, "disagree": 0, "too_close_to_tell": 3}}, "all methods": {"on_each_member's_sign": {"agree": 3, "disagree": 0}, "on_each_pair's_order": {"agree": 0, "disagree": 0, "too_close_to_tell": 3}}, "HSE06-D3(BJ) against r²SCAN+rVV10": {"on_each_member's_sign": {"agree": 3, "disagree": 0}, "on_each_pair's_order": {"agree": 0, "disagree": 0, "too_close_to_tell": 3}, "mean_difference": -0.0133, "mean_absolute_difference_as_percent_of_the_mean_size": 16.0, "mean_absolute_difference_in_changes_between_members_as_percent_of_their_mean_size": null}, "rev-vdW-DF2 against r²SCAN+rVV10": {"on_each_member's_sign": {"agree": 3, "disagree": 0}, "on_each_pair's_order": {"agree": 0, "disagree": 0, "too_close_to_tell": 3}, "mean_difference": -0.0167, "mean_absolute_difference_as_percent_of_the_mean_size": 20.0, "mean_absolute_difference_in_changes_between_members_as_percent_of_their_mean_size": null}, "ωB97M-V against r²SCAN+rVV10": {"on_each_member's_sign": {"agree": 3, "disagree": 0}, "on_each_pair's_order": {"agree": 0, "disagree": 0, "too_close_to_tell": 3}, "mean_difference": -0.0233, "mean_absolute_difference_as_percent_of_the_mean_size": 28.0, "mean_absolute_difference_in_changes_between_members_as_percent_of_their_mean_size": null}, "RPBE against r²SCAN+rVV10": {"on_each_member's_sign": {"agree": 3, "disagree": 0}, "on_each_pair's_order": {"agree": 0, "disagree": 0, "too_close_to_tell": 3}, "mean_difference": 0.0, "mean_absolute_difference_as_percent_of_the_mean_size": 8.0, "mean_absolute_difference_in_changes_between_members_as_percent_of_their_mean_size": null}}}]}